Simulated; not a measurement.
{"series": "P adatoms on faces of Nb", "what_changes": "the face", "about": "These values are gathered from the members' own records, and the series may have further members that aren't given here. A pair of members is compared in the methods that have both. The methods disagree on it if two put it in opposite orders, each by more than any stated margin, and it's otherwise too close to tell if one is within that margin. Signs are counted likewise. A percentage is null where the mean size is within the margin. Agreement between methods doesn't show that they're right.", "quantities": [{"quantity": "barrier for hopping, in the easiest direction, in eV", "methods_and_checks": ["Plane-wave PAW in the DFT code. Sites and paths were searched on a learned potential that was corrected to each member's first method, and were converged in every semilocal one, while any hybrid's values are single points. A barrier for hopping is the highest saddle on the lowest route that was found from the adatom's lowest site to a copy of it, less that site's energy. On flat faces, mostly of metals, r²SCAN+rVV10's barriers have a median error of 26% against 87 measurements, which misses our mark of 20%."], "members": [{"member": "Nb(100)", "note": "Its own record lists a doubt.", "r²SCAN+rVV10": 2.158, "PBEsol": 2.058, "RPBE": 2.018}, {"member": "Nb(110)", "r²SCAN+rVV10": 0.601, "PBEsol": 0.65, "RPBE": 0.583}], "agreement": {"margin": 0.02, "all methods": {"on_each_member's_sign": {"agree": 2, "disagree": 0}, "on_each_pair's_order": {"agree": 1, "disagree": 0}}, "PBEsol against r²SCAN+rVV10": {"on_each_member's_sign": {"agree": 2, "disagree": 0}, "on_each_pair's_order": {"agree": 1, "disagree": 0}, "mean_difference": -0.0255, "mean_absolute_difference_as_percent_of_the_mean_size": 5.4, "mean_absolute_difference_in_changes_between_members_as_percent_of_their_mean_size": 9.6}, "RPBE against r²SCAN+rVV10": {"on_each_member's_sign": {"agree": 2, "disagree": 0}, "on_each_pair's_order": {"agree": 1, "disagree": 0}, "mean_difference": -0.079, "mean_absolute_difference_as_percent_of_the_mean_size": 5.7, "mean_absolute_difference_in_changes_between_members_as_percent_of_their_mean_size": 7.8}}}, {"quantity": "adsorption energy, in eV", "methods_and_checks": ["Plane-wave PAW in the DFT code. Sites and paths were searched on a learned potential that was corrected to each member's first method, and were converged in every semilocal one, while any hybrid's values are single points. An adsorption energy is from the clean slab and the free atom, and is negative where the atom binds. Against 26 measured adsorption energies of metal atoms, nearly all on metals, r²SCAN+rVV10's median error is 26% (0.53 eV; always guessing the measured median gives 15%), and it binds too strongly in 21. That misses our mark of 10%."], "members": [{"member": "Nb(100)", "note": "Its own record lists a doubt.", "r²SCAN+rVV10": -7.374, "PBEsol": -7.556, "RPBE": -6.614}, {"member": "Nb(110)", "r²SCAN+rVV10": -5.797, "PBEsol": -5.958, "RPBE": -5.197}], "agreement": {"margin": 0.02, "all methods": {"on_each_member's_sign": {"agree": 2, "disagree": 0}, "on_each_pair's_order": {"agree": 1, "disagree": 0}}, "PBEsol against r²SCAN+rVV10": {"on_each_member's_sign": {"agree": 2, "disagree": 0}, "on_each_pair's_order": {"agree": 1, "disagree": 0}, "mean_difference": -0.172, "mean_absolute_difference_as_percent_of_the_mean_size": 2.6, "mean_absolute_difference_in_changes_between_members_as_percent_of_their_mean_size": 1.3}, "RPBE against r²SCAN+rVV10": {"on_each_member's_sign": {"agree": 2, "disagree": 0}, "on_each_pair's_order": {"agree": 1, "disagree": 0}, "mean_difference": 0.68, "mean_absolute_difference_as_percent_of_the_mean_size": 10.3, "mean_absolute_difference_in_changes_between_members_as_percent_of_their_mean_size": 10.1}}}]}